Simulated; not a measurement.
{"formula": "Hg2As3Cl", "space_group": "C2/c", "property": "effective masses", "method": {"name": "r²SCAN+rVV10 without spin–orbit coupling or phonons, as the bare bands' conductivity masses, averaged over each edge's carriers at 300 K", "program": "The DFT code and BoltzTraP2 26.3.1", "known_error": "In our tests against HSE06 with spin–orbit coupling, r²SCAN's mean masses were 8% off for the electrons of 12 semiconductors and 13% off for the holes of nine, which were mostly too light."}, "notes": ["A carrier's mass is the harmonic mean over directions.", "The distance to the next band is the least at one k-point, among the states within 0.1 eV of the edge.", "Coordinates of k are in the reciprocal axes of the conventional cell.", "The remaining notes are on the crystal's structure and ground state.", "The gap in r²SCAN+rVV10 is typically 20 to 30% too narrow, by our tests."], "values": {"electron_mass_mₑ": 0.43, "electron_masses_by_direction_mₑ": {"at 9° from [101]": 0.29, "along b": 0.41, "at 11° from [10−1]": 0.86}, "electron_density_of_states_mass_mₑ": 0.75, "effective_density_of_conduction_states_at_300_K_per_cm3": 1.6e+19, "conduction_bottom_at": "near k = (0, 0.56, 0)", "distance_to_the_next_conduction_band_eV": 0.9, "hole_mass_mₑ": 0.66, "hole_masses_by_direction_mₑ": {"at 5° from the normal to the bc plane": 0.52, "at 5° from c": 0.7, "along b": 0.81}, "hole_density_of_states_mass_mₑ": 1.6, "effective_density_of_valence_states_at_300_K_per_cm3": 5.3e+19, "valence_top_at": "near k = (0.02, 0.87, 0.34)", "distance_to_the_next_valence_band_eV": 0.0}, "structure": {"cell": {"a": 7.971, "b": 9.221, "c": 8.193, "beta": 100.2}, "sites": [["Hg", "8f", 0.2203, 0.1325, 0.1513], ["As", "4e", 0, 0.2954, 0.25], ["As", "8f", 0.1322, 0.4381, 0.4879], ["Cl", "4e", 0, 0.862, 0.25]], "relaxed_in": "r²SCAN+rVV10", "starting_structure": "a calculated one, made by putting other elements into a structure from the Materials Project or the Crystallography Open Database and relaxing it with the learned potential PET-OMat"}, "ground_state": {"method": "r²SCAN+rVV10", "program": "dft", "energy_above_hull_meV_per_atom": 0, "magnetic_order": "none"}, "run_times": {"this_property": ["r²SCAN+rVV10 single point with band energies, 6 runs (12 atoms, 32 k-points): from 8 s (bands at 57 k-points) to 18 s (bands at 320 k-points) on 16 vCPUs (AMD EPYC), summing to 77 s.", "r²SCAN+rVV10 single point with band energies (12 atoms, 32 k-points, bands at 2 k-points): 12 s on 4 vCPUs (Intel Xeon).", "BoltzTraP2, band interpolation and Boltzmann transport (12 atoms, 3 bands, 665 irreducible k-points): 26 s on 4 vCPUs (AMD EPYC).", "Together these used 23 vCPU-minutes."]}}